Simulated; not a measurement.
{"formula": "Sc3Pd2Au3", "space_group": "P-62m", "property": "relaxed structure and formation energy", "method": {"name": "r²SCAN", "program": "our DFT code", "known_error": "On alloys and other crystals with few anions or none in our tests, it missed measured formation enthalpies by 0.05 eV per atom and volumes by 1.5% on average. Its competing phases and elements may have used any of our builds. Put on one zero, their energies agreed within 0.13 meV per atom in nine of ten, but about one magnetic run in fifty ended in another state."}, "notes": ["A learned potential took the relaxation's first steps, and DFT finished it. No distortion of lower symmetry was looked for, except any that an order of spins or orbitals brings, so the crystal may be unstable against one.", "The values with spin–orbit coupling rest on a further run, with no atom moved. All the others leave it out. In our tests on six compounds, our DFT code and VASP differed by 0.01 eV per atom on average in the coupling's effect on the formation energy.", "The hull is built from a list of measured and predicted phases of these elements, in the same method. Most of those were relaxed by a learned potential and then loosely by DFT, which in a few left the potential's cell as it was.", "In our tests the cohesive energies of 22 transition metals missed by 0.4 eV per atom on average, and a compound carries its elements' errors in proportion.", "The states at the Fermi level are averaged over about 0.1 eV.", "The formation energy is relative to hcp Sc (ferromagnetic in r²SCAN, unlike the real metal; the moments lower that metal by about 40 meV per Sc atom), fcc Pd (ferromagnetic in r²SCAN, unlike the real metal; the moments lower that metal by about 10 meV per Pd atom) and fcc Au.", "Our list of phases has no other structure of this formula, so none was compared."], "structure": {"cell": {"a": 7.169, "c": 3.297}, "sites": [["Sc", "3f", 0.4012, 0, 0], ["Pd", "2d", "1/3", "2/3", 0.5], ["Au", "3g", 0.7676, 0, 0.5]], "relaxed_in": "r²SCAN", "before_relaxation": {"source": "a calculated one from the Alexandria database", "space_group": "P-62m", "cell": {"a": 7.237, "c": 3.301}, "sites": [["Sc", "3f", 0.401, 0, 0], ["Pd", "2d", "1/3", "2/3", 0.5], ["Au", "3g", 0.7672, 0, 0.5]]}}, "values": {"formation_energy_eV_per_atom": -0.854, "energy_above_hull_meV_per_atom": 39, "cohesive_energy_eV_per_atom": 4.67, "band_gap_eV": 0.0, "states_at_fermi_level_per_eV_per_atom": 0.68, "unenhanced_sommerfeld_coefficient_mJ_per_K2_per_mol_of_atoms": 1.61, "density_g_per_cm3": 10.62, "volume_Å3_per_atom": 18.34, "magnetic_order": "none", "formation_energy_with_spin_orbit_eV_per_atom": -0.867, "band_gap_with_spin_orbit_eV": 0.0, "states_at_fermi_level_with_spin_orbit_per_eV_per_atom": 0.68, "dimensions_of_bonding": 3, "is_polar": false, "nearest_neighbours_Å": {"Sc–Pd": 2.74, "Pd–Au": 2.82}, "neighbours": {"Sc": "4 Pd at 2.74 Å, 6 Au (4 at 3.00 and 2 at 3.10 Å) and 2 Sc at 3.30 Å", "Pd": "6 Sc at 2.74 Å and 3 Au at 2.82 Å", "Au": "2 Pd at 2.82 Å, 4 Au (2 at 2.89 and 2 at 3.30 Å) and 6 Sc (4 at 3.00 and 2 at 3.10 Å)"}, "shortest_distances_of_other_pairs_Å": {"Pd–Pd": 3.3}, "lowest_mixture_of_other_formulas": [{"formula": "ScAu2", "space_group": "I4/mmm", "share_of_atoms": 0.562, "formation_energy_eV_per_atom": -0.874, "structure_is_from": "the Materials Project"}, {"formula": "Sc3Pd4", "space_group": "R-3", "share_of_atoms": 0.438, "formation_energy_eV_per_atom": -0.918, "structure_is_by_analogy": true}], "energy_above_that_mixture_meV_per_atom": 39}, "notes_on_the_results": {"notes": ["No lower state came from starting with parallel or opposed spins."]}, "run_times": {"relaxation_and_ground_state": ["The learned potential PET-MAD, first guess at the structure, which DFT may not use (8 atoms): 9 s on 4 vCPUs (Intel Xeon).", "Our DFT code, r²SCAN single point, 11 runs: from 9 s (8 atoms, 275 k-points, light settings) to 32 s (16 atoms, 150 k-points, spin-polarised, light settings) on 4 vCPUs (AMD EPYC), summing to 3.1 min.", "Our DFT code, r²SCAN single point, 3 runs (16 atoms, spin-polarised, light settings): from 25 s (216 k-points) to 32 s (198 k-points) on 16 vCPUs (AMD EPYC), summing to 83 s.", "Our DFT code, r²SCAN relaxation (8 atoms, 297 k-points, 5 steps): 24 s on 4 vCPUs (AMD EPYC).", "Our DFT code, r²SCAN relaxation (8 atoms, 735 k-points, 4 steps): 14 s on 16 vCPUs (AMD EPYC).", "Our DFT code, r²SCAN single point with band energies (8 atoms, 432 k-points, bands at 144 k-points): 26 s on 4 vCPUs (AMD EPYC).", "Our DFT code, r²SCAN single point with density of states (8 atoms, 144 k-points, 1,152-point k-mesh for the density of states): 16 s on 4 vCPUs (AMD EPYC).", "Our DFT code, r²SCAN+SOC single point with density of states (8 atoms, 144 k-points, 1,152-point k-mesh for the density of states): 21 s on 16 vCPUs (AMD EPYC).", "Together these used 49 vCPU-minutes."]}}